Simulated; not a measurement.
{"formula": "CaLaPuN3", "space_group": "P2_1/m", "property": "refractive index and optical absorption", "method": {"name": "r²SCAN by independent particles, moved to HSE06's gap, without excitons, local fields, phonons or spin–orbit coupling", "program": "dft", "known_error": "In our test on PbTe, whose gap spin–orbit coupling nearly closes, this method falsely made it a solar cell of 28% efficiency."}, "notes": ["Spin–orbit coupling, which is left out, splits a partly filled f shell, and may change the gap and this spectrum markedly.", "The onsets share the error of HSE06's gap. We have no test on such magnets, and in our tests on four magnetic dioxides of actinides HSE06 missed the measured gap by 0.3 eV on average.", "Coordinates of k are in the reciprocal axes of the conventional cell.", "The remaining notes are on the crystal's structure and ground state.", "A partly filled 5f shell has several states in r²SCAN, and a calculation can end in one that is up to 0.1 eV per atom above the lowest, with another gap and another ranking of the magnetic orders.", "r²SCAN puts the filled 5f levels of plutonium too high and the empty ones too low, so the real gap may be much wider than r²SCAN's.", "With spin–orbit coupling a gap in r²SCAN is usually too narrow, so it needn't be nearer the real one than the gap without.", "r²SCAN can choose the wrong magnetic order, or give one to a crystal that really has none."], "caution": "Some of these results are doubtful; see the notes after them.", "structure": {"cell": {"a": 6.182, "b": 3.601, "c": 8.811, "beta": 90.06}, "sites": [["Ca", "2e", 0.0846, 0.25, 0.3366], ["La", "2e", 0.408, 0.25, 0.6632], ["Pu", "2e", 0.7527, 0.25, 0.9967], ["N", "2e", 0.0814, 0.25, 0.8652], ["N", "2e", 0.4157, 0.25, 0.1341], ["N", "2e", 0.7398, 0.25, 0.4987]], "relaxed_in": "r²SCAN", "starting_structure": "a calculated one from the Alexandria database"}, "values": {"refractive_index_at_long_wavelengths": 2.94, "electronic_permittivity": 8.62, "refractive_index_at_589_nm": 3.6, "refractive_index_at_589_nm_by_polarisation": {"along c": 2.7, "along b": 3.96, "along a": 3.99}, "birefringence_at_long_wavelengths": 0.093, "birefringence_at_589_nm": 1.293, "abbe_number": null, "onset_of_direct_absorption_at_1_per_μm_eV": 1.32, "onset_above_band_gap_eV": 0.01, "onset_of_direct_absorption_at_10_per_μm_eV": 2.03, "direct_absorption_at_589_nm_per_μm": 17, "efficiency_of_an_ideal_solar_cell_0.5_μm_thick_by_direct_absorption_percent": 32.8}, "ground_state": {"method": "r²SCAN", "program": "dft", "energy_above_hull_meV_per_atom": 26, "magnetic_order": "ferromagnetic", "kind_of_order_is_decided_in_this_method": false}, "notes_on_the_results": {"notes": ["Spin–orbit coupling takes much of r²SCAN's gap, so this spectrum, which lacks it, may be far from the real one.", "Every transition is moved up by 0.86 eV, which makes the least direct gap 1.32 eV, as in HSE06. That is also its band gap, to within 0.02 eV.", "The transition across r²SCAN's least direct gap, at a point near k = (0.5, 0.46, 0), is weak: its Kane energy 2|p|²/m is 0.27 eV, as a mean over polarisations. That is summed over the 2 transitions within about 0.03 eV of the lowest. No transition at that point up to 3.0 eV higher has a mean Kane energy of 1 eV.", "Some polarisation reaches 1 per μm at 1.32 eV, and at 1.49 eV all of them do, a spread of 0.17 eV. The first polarisation lies at 7° from c and the last at 3° from a, 80° apart.", "Up to 8 eV, the mean ε₂, smoothed by 0.1 eV, has peaks of 6.4 at 2.5 eV, 6.3 at 4.3 eV and 6.2 at 5.4 eV.", "Light of 589 nm lies above the direct gap, so the index there is the real part of a complex one, which we haven't tested and which can change fast with the wavelength. The mean index doesn't rise from 656 nm to 486, where it is 3.39 and 2.72, so it has no Abbe number.", "Sunlight (AM1.5G) offers 35.7 mA/cm² above the band gap of 1.31 eV, of which a film 500 nm thick on a mirror, with no reflection at its front, absorbs 35.1. With only the radiative loss of a perfect absorber with that gap, a film's efficiency would be 32.8%. That is as uncertain as the absorption near the edge.", "The shift exceeds the gap that it corrects, so the strength of the absorption near the edge is uncertain. Where that absorption is strong, the index is uncertain too, even at long wavelengths. In a magnet one shift for all transitions is crude, and those within an ion's own shell, which colour many such crystals, are missing. With Pu, spin–orbit coupling could lower the edge by anything from almost nothing to about 1.2 eV, and no value from this spectrum is corrected for that. If p, d or f levels of Pu form a band edge, spin–orbit coupling mixes them, which can brighten a weak or forbidden transition, though not one that parity forbids, and can shrink the spread between polarisations. r²SCAN misplaces the f levels of La and Pu, so the transitions from or to them are unreliable.", "The remaining notes are on the crystal's structure and ground state.", "The ground state's moments on plutonium are the spins alone, without the orbital moments that spin–orbit coupling brings. The real moments on plutonium, and their order, may be quite different, or they may vanish.", "The magnetic order is undecided, since the lowest states are too close to rank with confidence.", "The gap depends on the order: in r²SCAN and on the same k-points, another state, with opposed spins and no net moment, has a gap that is 0.20 eV wider."]}, "run_times": {"this_property": ["HSE06 single point with band energies, 2 runs (12 atoms, 36 k-points, bands at 7 k-points, spin-polarised): 3.8 to 4.4 min each on 16 vCPUs (Intel Xeon).", "PBEsol+U single point, 2 runs (12 atoms, 18 k-points, spin-polarised): 10 to 16 s each on 4 vCPUs (Intel Xeon).", "PBEsol+U search for the lowest filling of the orbitals (12 atoms, 18 k-points, spin-polarised, light settings): 64 s on 4 vCPUs (Intel Xeon).", "r²SCAN single point with independent-particle optics, 2 runs (12 atoms, 216 k-points, spin-polarised): 43 s (1 k-point for the optics, 73 empty bands) and 8.7 min (99 empty bands, k·p interpolation between the k-points) on 16 vCPUs (Intel Xeon).", "Together these used 4.8 vCPU-hours."]}}